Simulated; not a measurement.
{"material": "amorphous SiO₂/largely crystalline HfO₂ with an oxide layer of 50% Ba and 50% Nd", "family": "dipole layers between amorphous silica and largely crystalline hafnia", "design": {"dopant": "Ba", "codopant": "Nd", "share": 50}, "added_cations_1e14_per_cm2": {"Ba": 3.63, "Nd": 3.63}, "method": "Learned potentials made this structure. NEP89 quenched the two films, and PET-MAD relaxed them, and then, with every mass set to 25 u, melted the middle of the stack at 5000 K, held it at 3200 K for 4.5 ps, cooled it to 1400 K in 9 ps and then to 100 K, and relaxed it. r²SCAN in our DFT code at 500 eV (PAW, Γ point, dipole correction) then relaxed it for up to 12 steps, towards 0.12 eV/Å. Atoms tagged 0 stayed where the potentials put them, and those tagged 2 moved as one body. The undoped stacks' and crystalline oxides' values were calculated beforehand in our DFT code, with the same PAW files. A threshold shift is the vacuum step of a blank, which is the same stack with a layer of HfO₂, less this stack's. The learned potential is poor for open 4f shells, so it melted La in place of Nd, and only the DFT relaxation tells the two apart. There Nd is trivalent, with its 4f electrons held in the core, so their levels are left out of the gap.", "check_against_measurements": "This method missed its check: for six elements, differences between mean shifts were 0.32 V off, where 0.25 was allowed and predicting no change gives 0.44. That supports a large change's direction, and not its size. The other quantities are unchecked. No measured shift was compared for Ba. No measured shift was compared for Nd.", "limits": "There is no silicon channel, gate metal or fixed charge, and the layer was put at the interface by hand. The potentials have no explicit long-range electrostatics. PET-MAD's energies favour large dipoles more than r²SCAN's do, so it probably exaggerates differences between layers. The slab's free faces can set its gap. The melt's height is fixed by an assumed volume for each oxide, which the added thickness mostly repeats.", "note": "This is one small glass. Its step scatters from glass to glass by 0.6 to 1.2 V, depending on the layer, so only the mean of many is a prediction. A state's shares are as our DFT code divides it among the atoms, and another division would give other shares.", "caution": "Some of these results are doubtful; see the notes after them.", "zero_of_the_shifts": "The blank only adds HfO₂ to HfO₂, which should shift nothing, yet its vacuum step lies 0.26 ± 0.05 V from that of the stack with no layer, for an unknown cause. So the zero of these shifts is unsure by about that much, and those from the blank were mostly more negative than the measured ones.", "threshold_shift_of_all_cells_V": {"mean": -1.04, "standard_error": 0.076, "cells": 128, "mean_from_the_stack_with_no_layer": -0.775}, "r2SCAN": {"vacuum_step_hafnia_less_silica_eV": 0.791, "slab_gap_eV": 2.41, "highest_filled_state_shares": {"O": 0.92, "Si": 0.0, "Hf": 0.02, "Ba": 0.02, "Nd": 0.04}, "lowest_empty_state_shares": {"O": 0.58, "Si": 0.41, "Hf": 0.0, "Ba": 0.01, "Nd": 0.0}, "threshold_shift_V": -2.253, "largest_force_left_eV_per_angstrom": 0.088, "dopants": {"Ba": {"effective_coordination_number": 4.87, "oxygen_bond_angstrom": 2.668, "share_of_its_oxygens_on_Si": 0.63, "share_of_its_oxygens_on_Hf": 0.42}, "Nd": {"effective_coordination_number": 5.94, "oxygen_bond_angstrom": 2.415, "share_of_its_oxygens_on_Si": 0.24, "share_of_its_oxygens_on_Hf": 0.76}}, "Si_O_Si_bridges": 42, "oxygens_on_one_Si": 10, "O_O_bonds": 0}, "structure_from_the_learned_potentials": {"cell_angstrom": [10.5, 10.5, 30.0], "elements": "O Si O O O O O O O O O O O Si Si Si O O Si Si O O O O Si Si O Si Si O Si O Si O O O O Si O Si Si O O O Si O O O O O Si O O O O O O O Si O Si O Si O O Si Si Si Si O O O Hf O O Hf Hf O O O O O O O O O O O O Hf O O O Hf O Hf O O O O O O Hf O Hf O O Hf Hf Hf O O Hf O O O Hf Hf O O O O Hf O Hf Hf O Hf O Hf O Hf O O Hf Hf O O O Hf O O O Hf O O O Ba Ba O Nd Nd O Nd O O O O O Ba Ba Nd", "tags": "011001110001000011001101111100011001001110000010100101100001111000110011111211222221112122211112112122211122112122221122112121221122211222111212111111111111111111", "positions_angstrom": [[9.02, 7.674, 6.309], [7.256, 7.939, 13.736], [1.843, 5.642, 13.557], [6.569, 7.898, 8.919], [5.704, 0.952, 7.96], [4.365, 5.396, 12.756], [6.832, 6.611, 12.783], [2.823, 1.566, 10.102], [7.184, 9.766, 6.371], [5.627, 4.313, 5.743], [6.888, 3.154, 7.627], [0.024, 1.874, 10.507], [9.786, 10.264, 6.268], [10.114, 6.482, 6.647], [3.222, 9.884, 6.589], [6.782, 3.162, 5.999], [3.58, 8.334, 10.686], [4.429, 6.65, 16.505], [4.653, 4.762, 7.008], [9.652, 3.538, 6.283], [5.6, 5.993, 10.565], [2.401, 5.898, 10.962], [3.261, 10.345, 8.141], [5.69, 2.567, 10.05], [5.84, 5.515, 12.111], [2.81, 7.154, 10.091], [1.292, 10.024, 10.376], [2.772, 5.096, 12.408], [9.175, 4.836, 8.905], [6.327, 1.685, 5.509], [5.993, 0.391, 6.437], [7.045, 9.366, 12.876], [0.402, 0.526, 11.337], [0.166, 2.249, 6.142], [3.303, 5.57, 6.584], [9.66, 3.381, 12.573], [5.41, 5.811, 7.974], [2.508, 6.942, 7.001], [7.106, 1.38, 12.224], [6.799, 2.65, 11.238], [8.049, 8.317, 9.487], [2.224, 7.022, 8.593], [3.272, 8.268, 6.508], [9.987, 6.098, 8.239], [8.67, 9.215, 6.799], [1.891, 0.118, 5.968], [8.661, 7.77, 10.763], [4.352, 3.371, 7.845], [8.158, 2.862, 10.407], [10.084, 5.055, 5.837], [0.534, 0.724, 6.671], [10.004, 4.529, 10.262], [1.067, 7.062, 6.29], [1.538, 1.085, 12.404], [6.474, 3.986, 12.156], [8.748, 9.251, 8.421], [8.274, 3.358, 5.427], [9.363, 3.619, 7.867], [5.638, 2.512, 8.434], [4.166, 1.503, 12.472], [8.101, 0.167, 12.842], [6.498, 5.145, 15.485], [9.648, 3.115, 11.024], [4.597, 10.316, 5.869], [0.81, 0.624, 8.301], [6.348, 6.304, 9.174], [2.849, 1.965, 11.736], [5.956, 6.552, 16.079], [2.168, 0.381, 9.19], [7.698, 5.417, 9.169], [8.78, 7.948, 14.178], [2.561, 3.556, 11.93], [2.298, 1.174, 15.855], [2.646, 1.284, 17.804], [7.299, 8.828, 20.908], [1.942, 0.756, 24.14], [1.963, 10.03, 20.486], [1.71, 9.204, 18.698], [3.691, 7.155, 24.572], [3.691, 9.962, 24.512], [7.19, 9.964, 24.52], [7.192, 1.905, 24.57], [3.691, 4.713, 24.517], [7.13, 0.836, 20.753], [5.734, 8.817, 18.878], [3.717, 8.914, 20.956], [8.931, 4.759, 22.564], [1.419, 6.192, 18.976], [8.94, 7.48, 22.756], [8.94, 0.758, 24.142], [5.44, 10.007, 22.559], [10.351, 4.15, 17.176], [2.314, 3.7, 18.742], [5.41, 10.106, 20.403], [3.763, 6.039, 20.342], [1.941, 6.007, 24.144], [7.946, 2.969, 16.058], [9.532, 5.11, 15.067], [8.93, 10.008, 22.558], [5.411, 3.65, 18.883], [7.189, 4.715, 24.526], [5.44, 4.759, 22.563], [5.442, 0.758, 24.144], [0.195, 1.065, 16.419], [5.313, 4.925, 20.48], [0.213, 8.723, 20.876], [3.691, 1.903, 24.57], [0.192, 3.344, 23.044], [8.767, 4.884, 20.397], [2.101, 4.913, 20.324], [1.939, 4.755, 22.562], [7.173, 3.543, 20.949], [3.693, 8.593, 23.041], [1.942, 2.228, 22.753], [5.441, 7.48, 22.759], [1.938, 10.004, 22.557], [3.817, 2.316, 19.11], [0.27, 7.781, 18.851], [0.189, 9.962, 24.51], [0.192, 7.155, 24.57], [1.756, 9.829, 15.058], [8.711, 1.21, 18.849], [0.192, 8.592, 23.04], [5.489, 1.073, 18.775], [7.191, 3.348, 23.047], [8.974, 10.324, 20.386], [7.193, 7.156, 24.573], [3.692, 3.344, 23.044], [0.121, 4.005, 20.712], [8.336, 4.772, 16.636], [0.193, 1.904, 24.569], [8.94, 6.009, 24.147], [5.444, 2.23, 22.758], [4.179, 0.696, 15.375], [7.392, 7.71, 19.148], [5.442, 6.008, 24.148], [8.941, 2.232, 22.756], [0.19, 4.713, 24.515], [7.135, 6.73, 17.275], [7.079, 2.266, 19.291], [3.702, 3.488, 20.924], [1.941, 7.478, 22.755], [3.562, 0.836, 20.421], [7.191, 8.597, 23.044], [9.485, 10.429, 11.908], [8.635, 0.564, 14.285], [6.913, 6.102, 20.3], [3.835, 9.611, 13.301], [5.694, 2.649, 14.772], [6.175, 7.844, 14.963], [10.105, 9.415, 15.725], [0.234, 2.297, 18.496], [1.873, 3.016, 15.283], [1.465, 5.369, 16.402], [0.325, 0.791, 20.403], [9.211, 6.544, 19.431], [8.283, 3.943, 18.689], [8.963, 9.028, 18.744], [0.293, 7.483, 16.853], [3.824, 9.007, 17.241], [9.887, 6.091, 12.743], [9.948, 2.692, 14.821]]}, "structure_after_r2SCAN": {"cell_angstrom": [10.5, 10.5, 30.0], "elements": "O Si O O O O O O O O O O O Si Si Si O O Si Si O O O O Si Si O Si Si O Si O Si O O O O Si O Si Si O O O Si O O O O O Si O O O O O O O Si O Si O Si O O Si Si Si Si O O O Hf O O Hf Hf O O O O O O O O O O O O Hf O O O Hf O Hf O O O O O O Hf O Hf O O Hf Hf Hf O O Hf O O O Hf Hf O O O O Hf O Hf Hf O Hf O Hf O Hf O O Hf Hf O O O Hf O O O Hf O O O Ba Ba O Nd Nd O Nd O O O O O Ba Ba Nd", "tags": "011001110001000011001101111100011001001110000010100101100001111000110011111211222221112122211112112122211122112122221122112121221122211222111212111111111111111111", "positions_angstrom": [[9.02, 7.674, 6.309], [7.194, 7.902, 13.628], [1.841, 5.579, 13.617], [6.569, 7.898, 8.919], [5.704, 0.952, 7.96], [4.346, 5.384, 12.722], [6.84, 6.588, 12.653], [2.802, 1.595, 10.057], [7.184, 9.766, 6.371], [5.627, 4.313, 5.743], [6.888, 3.154, 7.627], [-0.008, 1.845, 10.421], [9.786, 10.264, 6.268], [10.114, 6.482, 6.647], [3.222, 9.884, 6.589], [6.782, 3.162, 5.999], [3.639, 8.358, 10.579], [4.282, 6.4, 16.19], [4.653, 4.762, 7.008], [9.652, 3.538, 6.283], [5.561, 5.94, 10.526], [2.339, 5.998, 11.042], [3.261, 10.345, 8.141], [5.673, 2.548, 10.035], [5.824, 5.47, 12.079], [2.811, 7.17, 10.091], [1.313, 10.01, 10.362], [2.75, 5.094, 12.428], [9.175, 4.836, 8.905], [6.327, 1.685, 5.509], [5.993, 0.391, 6.437], [7.016, 9.322, 12.754], [0.381, 0.523, 11.288], [0.166, 2.249, 6.142], [3.303, 5.57, 6.584], [9.64, 3.283, 12.532], [5.41, 5.811, 7.974], [2.508, 6.942, 7.001], [7.107, 1.326, 12.144], [6.795, 2.622, 11.212], [8.044, 8.329, 9.501], [2.224, 7.022, 8.593], [3.272, 8.268, 6.508], [9.987, 6.098, 8.239], [8.67, 9.215, 6.799], [1.891, 0.118, 5.968], [8.685, 7.751, 10.744], [4.352, 3.371, 7.845], [8.135, 2.862, 10.351], [10.084, 5.055, 5.837], [0.534, 0.724, 6.671], [10.005, 4.504, 10.248], [1.067, 7.062, 6.29], [1.505, 1.122, 12.339], [6.449, 3.947, 12.118], [8.748, 9.251, 8.421], [8.274, 3.358, 5.427], [9.363, 3.619, 7.867], [5.638, 2.512, 8.434], [4.14, 1.523, 12.399], [8.084, 0.107, 12.76], [6.423, 5.055, 15.096], [9.628, 3.076, 10.983], [4.597, 10.316, 5.869], [0.81, 0.624, 8.301], [6.348, 6.304, 9.174], [2.816, 1.994, 11.692], [5.82, 6.377, 15.795], [2.168, 0.381, 9.19], [7.698, 5.417, 9.169], [8.701, 7.905, 14.114], [2.536, 3.591, 11.845], [2.156, 1.014, 15.627], [2.498, 1.086, 17.582], [7.26, 8.616, 20.559], [1.88, 0.519, 23.79], [1.911, 9.812, 20.148], [1.636, 9.001, 18.349], [3.629, 6.918, 24.222], [3.629, 9.725, 24.162], [7.128, 9.726, 24.17], [7.131, 1.668, 24.22], [3.63, 4.475, 24.167], [7.066, 0.619, 20.404], [5.688, 8.622, 18.53], [3.656, 8.689, 20.587], [8.87, 4.522, 22.214], [1.349, 5.978, 18.638], [8.879, 7.243, 22.406], [8.879, 0.521, 23.792], [5.378, 9.77, 22.208], [10.202, 3.86, 16.893], [2.267, 3.534, 18.387], [5.34, 9.892, 20.063], [3.716, 5.817, 19.985], [1.88, 5.77, 23.794], [7.768, 2.858, 15.807], [9.466, 4.989, 14.897], [8.869, 9.77, 22.208], [5.339, 3.449, 18.52], [7.128, 4.477, 24.176], [5.379, 4.521, 22.213], [5.381, 0.52, 23.794], [0.119, 0.921, 16.243], [5.267, 4.711, 20.139], [0.154, 8.487, 20.516], [3.63, 1.666, 24.22], [0.13, 3.106, 22.694], [8.692, 4.686, 20.064], [2.054, 4.713, 19.993], [1.877, 4.517, 22.212], [7.107, 3.324, 20.603], [3.632, 8.355, 22.691], [1.88, 1.991, 22.402], [5.38, 7.242, 22.409], [1.877, 9.766, 22.207], [3.756, 2.11, 18.802], [0.207, 7.57, 18.52], [0.128, 9.725, 24.16], [0.131, 6.918, 24.22], [1.605, 9.709, 14.747], [8.688, 1.046, 18.548], [0.13, 8.354, 22.69], [5.411, 0.868, 18.441], [7.13, 3.111, 22.697], [8.92, 10.127, 20.047], [7.131, 6.919, 24.222], [3.63, 3.106, 22.694], [0.06, 3.786, 20.33], [8.22, 4.639, 16.419], [0.132, 1.666, 24.219], [8.878, 5.772, 23.797], [5.382, 1.993, 22.408], [4.046, 0.52, 15.204], [7.334, 7.511, 18.841], [5.381, 5.771, 23.798], [8.88, 1.994, 22.406], [0.129, 4.476, 24.165], [6.981, 6.499, 17.005], [7.02, 2.047, 18.947], [3.64, 3.274, 20.572], [1.88, 7.24, 22.404], [3.506, 0.622, 20.108], [7.129, 8.36, 22.694], [9.463, 10.399, 11.808], [8.636, 0.45, 14.199], [6.862, 5.906, 19.999], [3.769, 9.549, 13.151], [5.495, 2.583, 14.666], [6.047, 7.773, 14.79], [10.026, 9.292, 15.588], [0.238, 2.114, 18.282], [1.793, 2.876, 15.087], [1.38, 5.152, 16.211], [0.275, 0.573, 20.105], [9.132, 6.3, 19.0], [8.157, 3.769, 18.382], [8.911, 8.834, 18.37], [0.271, 7.298, 16.52], [3.74, 8.789, 16.948], [9.882, 6.044, 12.738], [9.827, 2.568, 14.76]]}, "notes_on_the_results": {"known_limit": "Where our DFT code holds a lanthanide's 4f shell in the core, it uses pslibrary's PAW files with an added f projector. That projector was set by agreement with VASP, so a repeat in VASP isn't wholly independent. "}, "run_times": ["melt and quench of 2 cells with the learned potential PET-MAD, 64 runs (162 atoms): 2,136 to 4,537 s each on 4 vCPUs (AMD EPYC, Intel Xeon).", "r²SCAN relaxation in our DFT code, 128 runs (162 atoms): 134 to 1,223 s each on 16 vCPUs (AMD EPYC, Intel Xeon).", "HSE06 single point in our DFT code, 4 runs (162 atoms): 414 to 756 s each on 16 vCPUs (AMD EPYC, Intel Xeon)."]}